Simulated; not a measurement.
{"formula": "SrMgAuZn2", "space_group": "Imm2", "property": "plasma frequency and Fermi velocity", "method": {"name": "r²SCAN", "program": "The DFT code and BoltzTraP2 26.3.1", "known_error": "In our tests on 28 metals, its plasma frequencies missed the measured ones by 13% in the median and were mostly too high, most of all in the magnets Fe and FeSn, at 1.7 and 2.6 times the measured."}, "notes": ["BoltzTraP2 interpolated the bands from 787 irreducible k-points. The sums over the Fermi surface are at 300 K, without spin–orbit coupling. The plasma frequency is Drude's, unscreened. All electrons are taken to have one mean free path λ, which isn't calculated. Correlations that make electrons heavier are left out."], "structure": {"cell": {"a": 4.246, "b": 4.342, "c": 11.915}, "sites": [["Sr", "2a", 0, 0, 0], ["Mg", "2b", 0, 0.5, 0.2467], ["Au", "2a", 0, 0, 0.6072], ["Zn", "2a", 0, 0, 0.3863], ["Zn", "2b", 0, 0.5, 0.751]], "relaxed_in": "r²SCAN", "starting_structure": "a calculated one from the Alexandria database"}, "values": {"plasma_frequency_eV": 5.88, "rms_fermi_velocity_1e5_m_per_s": 7.61, "resistivity_times_mean_free_path_1e-16_ohm_m2": 11.5, "lowest_plasma_frequency_eV": 5.56, "highest_plasma_frequency_eV": 6.11, "resistivity_times_mean_free_path_along_best_axis_1e-16_ohm_m2": 10.2, "resistivity_times_mean_free_path_along_worst_axis_1e-16_ohm_m2": 14.6}, "ground_state": {"method": "r²SCAN", "program": "dft", "energy_above_hull_meV_per_atom": 50, "magnetic_order": "none"}, "notes_on_the_results": {"notes": ["The plasma frequency is 6.11 eV along a, 5.95 along b and 5.56 along c, with a root mean square of 5.88. On their own k-mesh, these sums have 0.50 states per eV and atom at the Fermi level.", "The resistivity times λ is 10.2 × 10⁻¹⁶ Ω m² along a, 10.6 along b and 14.6 along c, with a harmonic mean of 11.5."]}, "run_times": {"this_property": ["r²SCAN single point with band energies, 4 runs (5 atoms, 392 k-points): from 23 s (bands at 143 k-points) to 43 s (bands at 320 k-points) on 4 vCPUs (AMD EPYC), summing to 2.3 min.", "r²SCAN single point with band energies (5 atoms, 392 k-points, bands at 787 k-points): 18 s on 16 vCPUs (AMD EPYC).", "BoltzTraP2, band interpolation and Boltzmann transport, 3 runs (5 atoms, 5 bands): from 9 s (143 irreducible k-points) to 10 s (787 irreducible k-points) on 4 vCPUs (AMD EPYC), summing to 29 s.", "Together these used 16 vCPU-minutes."]}}